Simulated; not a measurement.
{"formula": "Cs2GeO3", "space_group": "P2_1/c", "property": "effective masses", "method": {"name": "r²SCAN without spin–orbit coupling or phonons, as the bare bands' conductivity masses, averaged over each edge's carriers at 300 K", "program": "The DFT code and BoltzTraP2 26.3.1", "known_error": "We have no test on bands as narrow as its holes', whose masses depend strongly on the functional, and whose real carriers often hop as small polarons, while in our tests the electrons' masses of 12 semiconductors were 8% off HSE06's."}, "notes": ["A carrier's mass is the harmonic mean over directions.", "The distance to the next band is the least at one k-point, among the states within 0.1 eV of the edge.", "A density-of-states mass gives the effective density of states at 300 K, and can lie under the conductivity mass where a band isn't parabolic.", "Values are capped at 50 mₑ. A heavier mass is only rough, and the interpolation's noise can make it far too light.", "The remaining notes are on the crystal's structure and ground state.", "The gap in r²SCAN is typically 20 to 30% too narrow, by our tests."], "caution": "Some of these results are doubtful; see the notes after them.", "structure": {"cell": {"a": 6.987, "b": 14.222, "c": 17.476, "beta": 108.01}, "sites": [["Cs", "4e", -0.0051, 0.1087, 0.4158], ["Cs", "4e", 0.1112, 0.1224, 0.8634], ["Cs", "4e", 0.1261, 0.691, 0.3042], ["Cs", "4e", 0.2801, 0.5868, 0.5298], ["Cs", "4e", 0.3499, 0.5119, 0.7818], ["Cs", "4e", 0.4479, 0.6572, 0.9906], ["Ge", "4e", 0.1616, 0.1301, 0.6347], ["Ge", "4e", 0.2693, 0.151, 0.1036], ["Ge", "4e", 0.4547, 0.244, 0.2834], ["O", "4e", 0.068, 0.5962, 0.8566], ["O", "4e", 0.1062, 0.0622, 0.1109], ["O", "4e", 0.1202, 0.2423, 0.5825], ["O", "4e", 0.2744, 0.0551, 0.5837], ["O", "4e", 0.2978, 0.7296, 0.6644], ["O", "4e", 0.306, 0.1947, 0.3359], ["O", "4e", 0.3297, 0.15, 0.7354], ["O", "4e", 0.3978, 0.1357, 0.0346], ["O", "4e", 0.4573, 0.1692, 0.2002]], "relaxed_in": "r²SCAN", "starting_structure": "a measured one from the Crystallography Open Database"}, "values": {"electron_mass_mₑ": 0.43, "electron_masses_by_direction_mₑ": {"along b": 0.42, "at 28° from [101]": 0.43, "at 20° from [10−1]": 0.44}, "electron_density_of_states_mass_mₑ": 0.42, "effective_density_of_conduction_states_at_300_K_per_cm3": 6.9e+18, "conduction_bottom_at": "Γ", "distance_to_the_next_conduction_band_eV": 0.53, "hole_mass_mₑ": 46, "hole_masses_by_direction_mₑ": {"at 31° from the normal to the bc plane": 32, "at 12° from [10−1]": "over 50", "along b": "over 50"}, "hole_density_of_states_mass_mₑ": 15, "effective_density_of_valence_states_at_300_K_per_cm3": 1.5e+21, "valence_top_at": "Γ", "distance_to_the_next_valence_band_eV": 0.0}, "ground_state": {"method": "r²SCAN", "program": "dft", "energy_above_hull_meV_per_atom": 0, "magnetic_order": "none"}, "notes_on_the_results": {"notes": ["Holes, whose edge lies at Γ: 31.7 mₑ at 31° from the normal to the bc plane, 52 at 12° from [10−1] and 71 along b, with a harmonic mean of 46.3. Their density-of-states mass, with all bands and valleys, is 15.3 mₑ. At the edge's own wavevector, the next band lies 0.02 eV lower. Among the states within 0.1 eV of the edge, that vertical distance falls to zero.", "A check of the slopes at some points suggests that the interpolation makes the holes about 12% too heavy."]}, "run_times": {"this_property": ["r²SCAN single point with band energies, 6 runs (72 atoms, 6 k-points): from 34 s (bands at 16 k-points) to 5.0 min (bands at 320 k-points) on 16 vCPUs, summing to 19 min.", "BoltzTraP2, band interpolation and Boltzmann transport (72 atoms, 36 bands, 420 irreducible k-points): 14 s on 4 vCPUs (Intel Xeon).", "Together these used 5.0 vCPU-hours."]}}